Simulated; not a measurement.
{"material": "amorphous La₀.₈Al₀.₂O₁.₅ on InGaAs₂", "family": "amorphous insulators on silicon, germanium and other cubic channels", "design": {"channel": "InGaAs2", "host": "La", "guest": "Al", "share": 0.2, "nitrogen": 0}, "what": "one periodic stack of amorphous La₀.₈Al₀.₂O₁.₅ and InGaAs₂(001), with two interfaces", "formula": "Al11Ga24In24La43As40O93", "method": "A stack is periodic, with two abrupt interfaces on InGaAs₂(001), and has no native oxide, interlayer, hydrogen or fixed charge. Both of the channel's faces end in Ga and In. The insulator has just enough extra anions to take the electrons of the faces' cut bonds. The channel is an unstrained, ordered cell of eight atoms, and not a random alloy. The insulator was melted and quenched between the faces by the learned potential PET-MAD, with every mass set to 25 u, under restraints that keep the channel whole, its back bonds free of anions, the anions apart and the film unpolarised. Then r²SCAN relaxed it for up to about eight steps at one k-point, with the channel's inner planes held, and lined up the two sides by the potentials at their atoms. The insulator's edges are medians over 6 cells of the glass alone, which PET-MAD quenched and r²SCAN relaxed. They are from PBE0 with 1/ε∞ of exact exchange, in one snapshot of PET-MAD's zero-point and 300 K vibrations. The channel's edges are HSE06's at r²SCAN's lattice, with the valence edge raised as spin–orbit coupling raises r²SCAN's. The code is our DFT code, but for the channel's lattice and spin–orbit shift and the glass's ε∞, which are VASP's.", "check_against_measurements": {"summary": "This method failed its check, against internal photoemission from one group on 12 channels and photoemission from seven groups on silicon. Between channels, a change in the insulator's conduction edge over the channel's valence edge was 0.68 eV off (root mean square), where 0.5 was allowed and predicting no change gives 0.70. A change of insulator was 0.69 eV off for electrons, against 0.64, and 0.87 for holes, against 0.92. Without silica, both were about twice as far off as predicting no change. Against internal photoemission, the conduction edges of insulators other than silica lay 0.5 eV too low on silicon, on average, and 0.5 eV too high on germanium. Barriers for holes were 0.7 eV too high on average, and Al₂O₃'s and HfO₂'s on silicon 0.9 to 2.3 eV too high. Nine of the alloy channels weren't compared, SiGe among them. The channel's gap, which the barrier for electrons subtracts, is unchecked, as are the density, the permittivity and the bonds.", "properties": {}}, "caveats": ["The potential feels no long-range field, and it sets where the ions near the interface end up, and so the interface's dipole. Melting eight pairs again in r²SCAN moved their mean barriers by up to 0.7 eV, and the standard errors leave that out.", "A stack has a gap if r²SCAN gives it over 0.3 eV at its one k-point. The others are averaged in, and the mean is unsound if they are the majority.", "By our own rule, a cell is partly crystallised if its cations' strongest Bragg peak is over half a perfect crystal's. Glassy ones have 0.15 to 0.4 of it, and some lie between.", "The hybrid's gaps of these glasses can miss those of real films by about 2 eV either way. Silica's is 9.9 eV against a measured 8.9 (Afanas'ev and Stesmans, 2000)."], "this_stack": {"electron_barrier_ev": 2.446, "hole_barrier_ev": 2.521, "r2scan_gap_at_one_k_point_ev": 1.525}, "mean_of_all_stacks": {"electron_barrier_ev": 2.986, "hole_barrier_ev": 1.981, "percent_with_a_gap": 100.0}, "partly_crystallised": false, "strongest_bragg_peak_of_the_cations": 0.264, "mean_atom_of_the_channel_faces": {"bonds_to_insulator_anions": 2.25, "bonds_to_insulator_cations": 0.0, "bonds_along_the_face": 0.0, "share_with_under_four_bonds": 0.0}, "largest_force_left_ev_angstrom": 0.121, "quench_ps": 14.4, "structure_from_learned_potential": {"lattice_angstrom": [[11.782, 0.0, 0.0], [0.0, 11.782, 0.0], [0.0, 0.0, 34.282]], "sites_fractional": [["Ga", 0.0232, 0.0145, 0.4303], ["In", 0.2447, 0.2292, 0.4421], ["Ga", 0.0229, 0.5041, 0.4252], ["In", 0.2214, 0.7448, 0.4228], ["Ga", 0.5191, 0.0086, 0.4274], ["In", 0.7266, 0.2261, 0.4269], ["Ga", 0.5217, 0.5146, 0.4256], ["In", 0.7259, 0.7399, 0.4248], ["As", 0.1273, 0.361, 0.3884], ["As", 0.3881, 0.1337, 0.3903], ["As", 0.109, 0.884, 0.3824], ["As", 0.3848, 0.6283, 0.3873], ["As", 0.6169, 0.3729, 0.3847], ["As", 0.8928, 0.1303, 0.3889], ["As", 0.6117, 0.8762, 0.3827], ["As", 0.8897, 0.63, 0.3881], ["Ga", 0.004, 0.2536, 0.3437], ["In", 0.2583, 0.0089, 0.3441], ["Ga", 0.9976, 0.7499, 0.3421], ["In", 0.2502, 0.496, 0.3445], ["Ga", 0.4977, 0.2494, 0.343], ["In", 0.7572, 0.0047, 0.344], ["Ga", 0.4974, 0.7489, 0.3419], ["In", 0.7555, 0.5037, 0.3438], ["As", 0.1151, 0.125, 0.3007], ["As", 0.385, 0.375, 0.3007], ["As", 0.1151, 0.625, 0.3007], ["As", 0.385, 0.875, 0.3007], ["As", 0.6151, 0.125, 0.3007], ["As", 0.885, 0.375, 0.3007], ["As", 0.6151, 0.625, 0.3007], ["As", 0.885, 0.875, 0.3007], ["Ga", 0.0, 0.0, 0.2577], ["In", 0.25, 0.25, 0.2577], ["Ga", 0.0, 0.5, 0.2577], ["In", 0.25, 0.75, 0.2577], ["Ga", 0.5, 0.0, 0.2577], ["In", 0.75, 0.25, 0.2577], ["Ga", 0.5, 0.5, 0.2577], ["In", 0.75, 0.75, 0.2577], ["As", 0.1151, 0.375, 0.2148], ["As", 0.385, 0.125, 0.2148], ["As", 0.1151, 0.875, 0.2148], ["As", 0.385, 0.625, 0.2148], ["As", 0.6151, 0.375, 0.2148], ["As", 0.885, 0.125, 0.2148], ["As", 0.6151, 0.875, 0.2148], ["As", 0.885, 0.625, 0.2148], ["Ga", 0.0, 0.25, 0.1718], ["In", 0.25, 0.0, 0.1718], ["Ga", 0.0, 0.75, 0.1718], ["In", 0.25, 0.5, 0.1718], ["Ga", 0.5, 0.25, 0.1718], ["In", 0.75, 0.0, 0.1718], ["Ga", 0.5, 0.75, 0.1718], ["In", 0.75, 0.5, 0.1718], ["As", 0.1151, 0.125, 0.1289], ["As", 0.385, 0.375, 0.1289], ["As", 0.1151, 0.625, 0.1289], ["As", 0.385, 0.875, 0.1289], ["As", 0.6151, 0.125, 0.1289], ["As", 0.885, 0.375, 0.1289], ["As", 0.6151, 0.625, 0.1289], ["As", 0.885, 0.875, 0.1289], ["Ga", 0.005, 0.9939, 0.0878], ["In", 0.2453, 0.2581, 0.0848], ["Ga", 0.0053, 0.4961, 0.0886], ["In", 0.2463, 0.7595, 0.0837], ["Ga", 0.4992, 0.9933, 0.0831], ["In", 0.742, 0.2592, 0.0863], ["Ga", 0.501, 0.4968, 0.0855], ["In", 0.7445, 0.7565, 0.0843], ["As", 0.0997, 0.3734, 0.0418], ["As", 0.375, 0.1179, 0.0416], ["As", 0.1007, 0.8764, 0.0392], ["As", 0.3947, 0.6269, 0.0417], ["As", 0.6172, 0.3783, 0.0366], ["As", 0.8807, 0.1224, 0.05], ["As", 0.623, 0.8736, 0.0311], ["As", 0.8863, 0.6207, 0.049], ["Ga", 0.9649, 0.2202, 0.9952], ["In", 0.1986, 0.0423, 0.9999], ["Ga", 0.9783, 0.7167, 0.9941], ["In", 0.2149, 0.5322, 0.0087], ["Ga", 0.5124, 0.2202, 0.0023], ["In", 0.7548, 0.0372, 0.9954], ["Ga", 0.5406, 0.7081, 0.9926], ["In", 0.7921, 0.4924, 0.9967], ["La", 0.3815, 0.142, 0.7157], ["O", 0.9302, 0.394, 0.8416], ["O", 0.8834, 0.6206, 0.8796], ["La", 0.326, 0.5332, 0.7553], ["La", 0.088, 0.2648, 0.7238], ["La", 0.0942, 0.924, 0.7138], ["O", 0.8825, 0.1084, 0.9565], ["La", 0.5506, 0.2613, 0.6148], ["La", 0.2652, 0.7883, 0.9391], ["O", 0.6481, 0.9777, 0.5337], ["La", 0.5614, 0.3318, 0.7687], ["La", 0.3502, 0.0058, 0.6037], ["O", 0.0034, 0.0959, 0.6977], ["O", 0.2065, 0.7563, 0.7382], ["La", 0.1592, 0.7391, 0.8338], ["O", 0.4254, 0.408, 0.6366], ["La", 0.8505, 0.2695, 0.6], ["O", 0.9085, 0.8903, 0.7282], ["Al", 0.3852, 0.9119, 0.8491], ["O", 0.8444, 0.8873, 0.8821], ["La", 0.3887, 0.8264, 0.7608], ["O", 0.4587, 0.9581, 0.4737], ["Al", 0.0892, 0.1421, 0.5681], ["La", 0.7645, 0.5768, 0.587], ["O", 0.947, 0.9507, 0.4717], ["La", 0.8962, 0.7834, 0.5097], ["Al", 0.2986, 0.2832, 0.5263], ["O", 0.4183, 0.3887, 0.7166], ["O", 0.8144, 0.1453, 0.6525], ["O", 0.4053, 0.3771, 0.5442], ["O", 0.9117, 0.8289, 0.9622], ["La", 0.4345, 0.6129, 0.8573], ["La", 0.546, 0.5436, 0.6794], ["O", 0.2702, 0.2807, 0.8576], ["O", 0.436, 0.2767, 0.9575], ["Al", 0.8074, 0.013, 0.8572], ["O", 0.845, 0.601, 0.5247], ["O", 0.4336, 0.6646, 0.717], ["La", 0.8328, 0.0804, 0.5076], ["La", 0.8384, 0.7676, 0.6811], ["O", 0.4465, 0.6868, 0.9489], ["O", 0.4065, 0.1725, 0.7824], ["O", 0.8857, 0.3458, 0.9744], ["O", 0.1468, 0.0832, 0.4534], ["O", 0.7547, 0.2622, 0.486], ["O", 0.9679, 0.1928, 0.5402], ["La", 0.0447, 0.3942, 0.5266], ["O", 0.213, 0.0757, 0.7427], ["O", 0.9157, 0.6859, 0.6116], ["La", 0.4757, 0.4781, 0.9543], ["O", 0.0074, 0.4334, 0.6861], ["O", 0.2736, 0.7718, 0.4798], ["O", 0.7301, 0.7995, 0.4815], ["O", 0.6447, 0.5934, 0.4446], ["La", 0.5515, 0.1619, 0.9092], ["O", 0.9187, 0.1116, 0.8702], ["La", 0.5403, 0.1287, 0.5157], ["La", 0.055, 0.5708, 0.9157], ["O", 0.124, 0.6633, 0.9765], ["Al", 0.642, 0.3849, 0.8577], ["O", 0.7025, 0.165, 0.5737], ["La", 0.2814, 0.7309, 0.6699], ["La", 0.8809, 0.2283, 0.8067], ["O", 0.0217, 0.6077, 0.8031], ["O", 0.785, 0.0431, 0.8058], ["O", 0.1611, 0.0096, 0.5625], ["O", 0.0223, 0.1478, 0.614], ["O", 0.6892, 0.9379, 0.6839], ["O", 0.4383, 0.9422, 0.707], ["Al", 0.5029, 0.4733, 0.5227], ["O", 0.6907, 0.3238, 0.9013], ["O", 0.264, 0.9168, 0.8166], ["O", 0.2503, 0.523, 0.6725], ["O", 0.9518, 0.4404, 0.4674], ["O", 0.7143, 0.4039, 0.6335], ["O", 0.4261, 0.4335, 0.8914], ["La", 0.7273, 0.9673, 0.5965], ["O", 0.2527, 0.2632, 0.6809], ["O", 0.4436, 0.1532, 0.5752], ["O", 0.1984, 0.9674, 0.9446], ["O", 0.1808, 0.5263, 0.5443], ["O", 0.1857, 0.2545, 0.5583], ["O", 0.406, 0.4413, 0.8096], ["La", 0.7847, 0.7245, 0.9216], ["O", 0.1045, 0.7773, 0.8983], ["O", 0.4969, 0.8864, 0.8145], ["O", 0.6308, 0.5358, 0.8562], ["O", 0.6738, 0.061, 0.8738], ["Al", 0.5663, 0.7514, 0.6195], ["O", 0.5278, 0.8943, 0.6284], ["O", 0.8784, 0.2628, 0.7401], ["O", 0.9242, 0.9339, 0.6419], ["O", 0.0795, 0.233, 0.7954], ["La", 0.7605, 0.4689, 0.4841], ["O", 0.8793, 0.9258, 0.5552], ["La", 0.2654, 0.9654, 0.4996], ["O", 0.3524, 0.7943, 0.8779], ["O", 0.6228, 0.1524, 0.7484], ["La", 0.2318, 0.2964, 0.9304], ["O", 0.4392, 0.6068, 0.5343], ["La", 0.8836, 0.2795, 0.91], ["La", 0.7936, 0.0608, 0.7244], ["Al", 0.3238, 0.3911, 0.675], ["Al", 0.9491, 0.0793, 0.6511], ["O", 0.5065, 0.1087, 0.6567], ["La", 0.9979, 0.9622, 0.9215], ["La", 0.1215, 0.4158, 0.8287], ["O", 0.3445, 0.1675, 0.497], ["La", 0.0533, 0.5498, 0.6312], ["La", 0.046, 0.6006, 0.734], ["O", 0.0711, 0.372, 0.9057], ["La", 0.3328, 0.5442, 0.5901], ["O", 0.2031, 0.9106, 0.6489], ["O", 0.7195, 0.3615, 0.8134], ["O", 0.3937, 0.9138, 0.5494], ["O", 0.1277, 0.6051, 0.4455], ["O", 0.6513, 0.606, 0.971], ["La", 0.2403, 0.1175, 0.8115], ["O", 0.4158, 0.05, 0.8651], ["O", 0.644, 0.7607, 0.5756], ["La", 0.2797, 0.5629, 0.4885], ["O", 0.8564, 0.5988, 0.7206], ["La", 0.5421, 0.8106, 0.5174], ["O", 0.6152, 0.13, 0.9742], ["O", 0.4451, 0.6683, 0.6276], ["O", 0.6339, 0.0932, 0.4502], ["O", 0.1072, 0.1817, 0.9729], ["O", 0.3445, 0.6742, 0.8028], ["O", 0.1549, 0.4407, 0.7592], ["O", 0.6692, 0.6785, 0.6485], ["La", 0.5744, 0.0683, 0.8117], ["O", 0.2067, 0.5723, 0.8643], ["O", 0.1924, 0.6833, 0.6099], ["O", 0.5322, 0.2777, 0.8462], ["O", 0.4702, 0.4583, 0.4724], ["La", 0.0608, 0.8447, 0.6056], ["Al", 0.5478, 0.9687, 0.6733], ["La", 0.8313, 0.5518, 0.8225], ["O", 0.2224, 0.3555, 0.4866], ["La", 0.8151, 0.4083, 0.6988], ["O", 0.898, 0.6012, 0.9588], ["O", 0.2726, 0.4727, 0.9545], ["O", 0.05, 0.7203, 0.6767], ["Al", 0.3999, 0.3485, 0.8496], ["O", 0.6414, 0.4609, 0.5397], ["O", 0.6471, 0.4567, 0.7278], ["O", 0.9409, 0.4402, 0.5855]]}, "structure_after_r2scan": {"lattice_angstrom": [[11.782, 0.0, 0.0], [0.0, 11.782, 0.0], [0.0, 0.0, 34.282]], "sites_fractional": [["Ga", 0.0223, 0.01, 0.4286], ["In", 0.2426, 0.2263, 0.4446], ["Ga", 0.017, 0.5023, 0.4246], ["In", 0.2216, 0.7408, 0.4236], ["Ga", 0.517, 0.0056, 0.4262], ["In", 0.7223, 0.222, 0.4281], ["Ga", 0.5138, 0.5142, 0.4264], ["In", 0.7214, 0.7358, 0.4244], ["As", 0.124, 0.3572, 0.3892], ["As", 0.3862, 0.1354, 0.3907], ["As", 0.1108, 0.8798, 0.3817], ["As", 0.3828, 0.6283, 0.3865], ["As", 0.6138, 0.3716, 0.3861], ["As", 0.8895, 0.1292, 0.3888], ["As", 0.6104, 0.8737, 0.3816], ["As", 0.8863, 0.6293, 0.3875], ["Ga", 0.0022, 0.252, 0.3438], ["In", 0.2586, 0.0086, 0.3446], ["Ga", 0.9969, 0.7489, 0.342], ["In", 0.247, 0.4929, 0.3451], ["Ga", 0.4962, 0.248, 0.3433], ["In", 0.756, 0.0031, 0.3441], ["Ga", 0.4962, 0.7478, 0.3414], ["In", 0.7524, 0.5005, 0.3442], ["As", 0.1151, 0.125, 0.3007], ["As", 0.385, 0.375, 0.3007], ["As", 0.1151, 0.625, 0.3007], ["As", 0.385, 0.875, 0.3007], ["As", 0.6151, 0.125, 0.3007], ["As", 0.885, 0.375, 0.3007], ["As", 0.6151, 0.625, 0.3007], ["As", 0.885, 0.875, 0.3007], ["Ga", 0.0, 0.0, 0.2577], ["In", 0.25, 0.25, 0.2577], ["Ga", 0.0, 0.5, 0.2577], ["In", 0.25, 0.75, 0.2577], ["Ga", 0.5, 0.0, 0.2577], ["In", 0.75, 0.25, 0.2577], ["Ga", 0.5, 0.5, 0.2577], ["In", 0.75, 0.75, 0.2577], ["As", 0.1151, 0.375, 0.2148], ["As", 0.385, 0.125, 0.2148], ["As", 0.1151, 0.875, 0.2148], ["As", 0.385, 0.625, 0.2148], ["As", 0.6151, 0.375, 0.2148], ["As", 0.885, 0.125, 0.2148], ["As", 0.6151, 0.875, 0.2148], ["As", 0.885, 0.625, 0.2148], ["Ga", 0.0, 0.25, 0.1718], ["In", 0.25, 0.0, 0.1718], ["Ga", 0.0, 0.75, 0.1718], ["In", 0.25, 0.5, 0.1718], ["Ga", 0.5, 0.25, 0.1718], ["In", 0.75, 0.0, 0.1718], ["Ga", 0.5, 0.75, 0.1718], ["In", 0.75, 0.5, 0.1718], ["As", 0.1151, 0.125, 0.1289], ["As", 0.385, 0.375, 0.1289], ["As", 0.1151, 0.625, 0.1289], ["As", 0.385, 0.875, 0.1289], ["As", 0.6151, 0.125, 0.1289], ["As", 0.885, 0.375, 0.1289], ["As", 0.6151, 0.625, 0.1289], ["As", 0.885, 0.875, 0.1289], ["Ga", 0.0033, 0.9954, 0.088], ["In", 0.2454, 0.258, 0.0847], ["Ga", 0.0039, 0.4971, 0.0886], ["In", 0.2462, 0.7597, 0.0842], ["Ga", 0.498, 0.9938, 0.0828], ["In", 0.7424, 0.2584, 0.0864], ["Ga", 0.5014, 0.4958, 0.0856], ["In", 0.7424, 0.7585, 0.0845], ["As", 0.0979, 0.3735, 0.0425], ["As", 0.3734, 0.1177, 0.042], ["As", 0.1002, 0.8769, 0.0406], ["As", 0.3919, 0.6251, 0.0439], ["As", 0.6172, 0.3785, 0.0377], ["As", 0.8813, 0.1234, 0.0505], ["As", 0.6204, 0.8756, 0.032], ["As", 0.8845, 0.6225, 0.0508], ["Ga", 0.9612, 0.2226, 0.995], ["In", 0.1947, 0.045, 0.0008], ["Ga", 0.9759, 0.7217, 0.9963], ["In", 0.2131, 0.5336, 0.0095], ["Ga", 0.5101, 0.223, 0.0031], ["In", 0.7525, 0.0408, 0.9959], ["Ga", 0.5359, 0.7054, 0.9958], ["In", 0.789, 0.4952, 0.9982], ["La", 0.3677, 0.1319, 0.716], ["O", 0.9164, 0.3847, 0.8434], ["O", 0.8749, 0.6153, 0.883], ["La", 0.3019, 0.5443, 0.7567], ["La", 0.0682, 0.277, 0.7226], ["La", 0.0721, 0.9151, 0.7123], ["O", 0.8805, 0.1125, 0.9577], ["La", 0.5269, 0.266, 0.6114], ["La", 0.2607, 0.7903, 0.9403], ["O", 0.6516, 0.9618, 0.5304], ["La", 0.5429, 0.3353, 0.7685], ["La", 0.3322, 0.0077, 0.6028], ["O", 0.0025, 0.0949, 0.6981], ["O", 0.1796, 0.7437, 0.7397], ["La", 0.1361, 0.7376, 0.8342], ["O", 0.4089, 0.4066, 0.638], ["La", 0.8296, 0.2592, 0.5951], ["O", 0.882, 0.8924, 0.7269], ["Al", 0.3717, 0.9131, 0.8514], ["O", 0.8348, 0.8898, 0.8852], ["La", 0.3545, 0.8423, 0.76], ["O", 0.4528, 0.9431, 0.4698], ["Al", 0.0744, 0.1292, 0.5664], ["La", 0.7417, 0.571, 0.5861], ["O", 0.9481, 0.9393, 0.4689], ["La", 0.9006, 0.7659, 0.5064], ["Al", 0.3024, 0.2609, 0.5336], ["O", 0.3977, 0.405, 0.7181], ["O", 0.8195, 0.1751, 0.6573], ["O", 0.3895, 0.3832, 0.5457], ["O", 0.9065, 0.835, 0.9655], ["La", 0.417, 0.6134, 0.8565], ["La", 0.5251, 0.5476, 0.6812], ["O", 0.2547, 0.2784, 0.8574], ["O", 0.4299, 0.2804, 0.9599], ["Al", 0.7968, 0.0141, 0.8595], ["O", 0.8204, 0.5996, 0.5243], ["O", 0.4085, 0.6696, 0.7167], ["La", 0.8229, 0.0575, 0.5022], ["La", 0.8176, 0.7663, 0.678], ["O", 0.4398, 0.6859, 0.953], ["O", 0.3912, 0.1779, 0.7819], ["O", 0.879, 0.3481, 0.9757], ["O", 0.143, 0.0794, 0.4528], ["O", 0.7623, 0.2579, 0.4858], ["O", 0.9534, 0.1733, 0.5381], ["La", 0.0372, 0.3728, 0.5249], ["O", 0.2294, 0.0201, 0.746], ["O", 0.8915, 0.6829, 0.6117], ["La", 0.4736, 0.4797, 0.9518], ["O", 0.9885, 0.4314, 0.6846], ["O", 0.2607, 0.7668, 0.4816], ["O", 0.7326, 0.8013, 0.4798], ["O", 0.6308, 0.5984, 0.4477], ["La", 0.5369, 0.1608, 0.9099], ["O", 0.9083, 0.1123, 0.8718], ["La", 0.5238, 0.1023, 0.5178], ["La", 0.0503, 0.5705, 0.9185], ["O", 0.1216, 0.6662, 0.9795], ["Al", 0.6244, 0.3845, 0.8587], ["O", 0.6699, 0.1475, 0.5774], ["La", 0.2582, 0.7257, 0.6684], ["La", 0.8643, 0.2244, 0.8055], ["O", 0.9953, 0.6083, 0.8027], ["O", 0.7737, 0.0398, 0.8083], ["O", 0.1492, 0.9976, 0.5615], ["O", 0.0106, 0.1461, 0.612], ["O", 0.68, 0.9538, 0.6724], ["O", 0.4509, 0.9479, 0.7106], ["Al", 0.4894, 0.4726, 0.5224], ["O", 0.6738, 0.3279, 0.903], ["O", 0.239, 0.9174, 0.8255], ["O", 0.2264, 0.5176, 0.6681], ["O", 0.946, 0.446, 0.4679], ["O", 0.6935, 0.396, 0.6283], ["O", 0.4078, 0.4301, 0.8916], ["La", 0.7193, 0.9463, 0.5938], ["O", 0.2404, 0.2615, 0.6843], ["O", 0.3981, 0.1742, 0.5697], ["O", 0.1944, 0.97, 0.946], ["O", 0.1594, 0.5168, 0.5452], ["O", 0.1712, 0.2404, 0.558], ["O", 0.3876, 0.4441, 0.81], ["La", 0.7799, 0.7259, 0.9245], ["O", 0.0962, 0.777, 0.9006], ["O", 0.4724, 0.8948, 0.8127], ["O", 0.6123, 0.5357, 0.8583], ["O", 0.6635, 0.064, 0.8755], ["Al", 0.5406, 0.7489, 0.6185], ["O", 0.4976, 0.8891, 0.6279], ["O", 0.8651, 0.2637, 0.7397], ["O", 0.9092, 0.9448, 0.6413], ["O", 0.068, 0.2262, 0.7934], ["La", 0.7504, 0.4627, 0.4837], ["O", 0.8794, 0.905, 0.5534], ["La", 0.2565, 0.959, 0.498], ["O", 0.3576, 0.7948, 0.8817], ["O", 0.615, 0.1566, 0.7496], ["La", 0.2248, 0.301, 0.9302], ["O", 0.427, 0.6065, 0.5339], ["La", 0.8705, 0.2812, 0.9102], ["La", 0.778, 0.0639, 0.7207], ["Al", 0.3068, 0.3915, 0.6763], ["Al", 0.9426, 0.0888, 0.6518], ["O", 0.4761, 0.1069, 0.6521], ["La", 0.992, 0.9631, 0.9224], ["La", 0.1055, 0.4108, 0.8287], ["O", 0.3383, 0.1595, 0.4955], ["La", 0.0302, 0.5461, 0.6278], ["La", 0.0172, 0.5997, 0.7329], ["O", 0.06, 0.3722, 0.9079], ["La", 0.3137, 0.5385, 0.5903], ["O", 0.1942, 0.9099, 0.6476], ["O", 0.7035, 0.3628, 0.8147], ["O", 0.4035, 0.9374, 0.5457], ["O", 0.1236, 0.6031, 0.4439], ["O", 0.6473, 0.607, 0.9739], ["La", 0.2287, 0.1134, 0.8117], ["O", 0.4069, 0.0512, 0.8671], ["O", 0.6204, 0.758, 0.5749], ["La", 0.2643, 0.5486, 0.4899], ["O", 0.8328, 0.5977, 0.7127], ["La", 0.5393, 0.798, 0.5132], ["O", 0.6104, 0.1297, 0.9753], ["O", 0.4222, 0.6636, 0.6269], ["O", 0.6294, 0.089, 0.4517], ["O", 0.106, 0.1847, 0.9749], ["O", 0.3249, 0.6844, 0.8043], ["O", 0.1311, 0.4448, 0.7592], ["O", 0.6453, 0.6813, 0.6477], ["La", 0.5637, 0.0677, 0.812], ["O", 0.1883, 0.5708, 0.8633], ["O", 0.1678, 0.6822, 0.6079], ["O", 0.5165, 0.2776, 0.8466], ["O", 0.4562, 0.4566, 0.4721], ["La", 0.0429, 0.8469, 0.6046], ["Al", 0.5335, 0.9724, 0.6691], ["La", 0.8158, 0.5465, 0.826], ["O", 0.2168, 0.3452, 0.49], ["La", 0.7948, 0.3939, 0.6932], ["O", 0.8953, 0.6066, 0.9622], ["O", 0.2649, 0.4776, 0.9546], ["O", 0.0311, 0.7293, 0.6759], ["Al", 0.3836, 0.3475, 0.849], ["O", 0.6275, 0.4525, 0.5385], ["O", 0.6324, 0.4461, 0.7245], ["O", 0.9193, 0.4308, 0.5828]]}, "definitions": "The barrier for holes is the channel's valence edge less the insulator's, and that for electrons is the insulator's conduction edge less the channel's. By our own rule, the glass's valence edge passes over one filled level for every 20 anions, which in oxides usually puts it 0.2 to 0.7 eV under the highest, and with nitrogen can put it further. Its conduction edge passes over up to as many empty levels that are spread over fewer than ten atoms.", "run_times": ["r²SCAN and HSE06 on the channel's crystal in our DFT code (8 atoms): 279 s on 16 vCPUs (AMD EPYC).", "melt, quench and vibrations of the glass with PET-MAD, 6 runs (100 atoms): 1,351 to 2,062 s each on 4 vCPUs (AMD EPYC).", "r²SCAN relaxation of the glass in our DFT code, 6 runs (100 atoms): 191 to 629 s each on 16 vCPUs (AMD EPYC, Intel Xeon).", "levels of the glass in our DFT code, once with HSE06 and twice with dielectric-dependent PBE0, 6 runs (100 atoms): 270 to 634 s each on 16 vCPUs (AMD EPYC, Intel Xeon).", "melt and quench of the insulator on the channel with PET-MAD, 10 runs (235 atoms): 1,203 to 5,766 s each on 16 vCPUs (AMD EPYC).", "r²SCAN relaxation of the stack in our DFT code, 10 runs (235 atoms): 320 to 634 s each on 16 vCPUs (AMD EPYC, Intel Xeon)."]}